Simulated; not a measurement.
{"formula": "TlAg6F12", "space_group": "R-3", "property": "band gap and magnetic moments under pressure", "method": {"name": "r²SCAN, from cells of slightly less and more volume with the shape and atoms relaxed, at 0 K", "program": "dft", "known_error": "In our tests of r²SCAN on nine mostly stiff crystals without moments, the gap's dE/d ln V was on average 1.0 eV from the measured one and its dE/dP 7 meV per GPa, though a soft crystal's error per GPa can be many times that, and those tests say nothing of a magnet's slopes."}, "notes": ["The slopes leave out spin–orbit coupling, which can change them.", "The remaining notes are on the crystal's structure and ground state.", "r²SCAN can choose the wrong magnetic order, or give one to a crystal that really has none."], "caution": "The crystal's structure or ground state is in some doubt; see the notes after the results.", "values": {"gap_slope_with_pressure_meV_per_GPa": null, "gap_slope_with_log_volume_eV": null, "least_direct_gap_slope_with_log_volume_eV": null, "log_moment_slope_with_log_volume": null, "hydrostatic_bulk_modulus_GPa": null}, "structure": {"cell": {"a": 10.231, "c": 9.505}, "sites": [["Tl", "3a", 0, 0, 0], ["Ag", "18f", 0.0386, 0.2523, 0.6481], ["F", "18f", 0.012, 0.2254, 0.3954], ["F", "18f", 0.0353, 0.1941, 0.8783]], "relaxed_in": "r²SCAN", "starting_structure": "a calculated one from the Alexandria database"}, "ground_state": {"method": "r²SCAN", "program": "dft", "energy_above_hull_meV_per_atom": 18, "band_gap_eV": 0.11, "band_gap_with_spin_orbit_eV": 0.11, "magnetic_order": "ferromagnetic"}, "notes_on_the_results": {"notes": ["Under pressure the cell's shape doesn't follow smoothly, so the numbers that follow may be far off, and don't count as results. With 1% less and more volume (steps of 0.01 in ln V), and the shape and atoms relaxed, in the same magnetic order, the pressure changes by +0.66 and −0.61 GPa, which is a bulk modulus of 63.6 GPa. Each 1% of volume changes a by 0.47% and c by 0.07%. The r²SCAN gap changes by +11 meV when squeezed and by −11 meV when stretched, so dE/d ln V is −1.08 eV and dE/dP is 17.1 meV per GPa. The least direct gap changes by +7 meV when squeezed and by −7 meV when stretched, so its dE/d ln V is −0.69 eV and its dE/dP is 10.8 meV per GPa. The integral of the spin density's size, which is 0.17 μB per atom, changes by −0.13% when squeezed and by +0.13% when stretched, so d ln m/d ln V is 0.13. The net moment doesn't change.", "The remaining notes are on the crystal's structure and ground state.", "Without a U, the gap in r²SCAN of a compound with moments on an open d shell can be several times too narrow."]}, "run_times": {"this_property": ["r²SCAN relaxation in a fixed cell, 7 runs (19 atoms, 162 k-points, spin-polarised): from 16 s (2 steps) to 67 s (3 steps) on 16 vCPUs (Intel Xeon), summing to 4.4 min.", "r²SCAN single point with band energies, 3 runs (19 atoms, 162 k-points, spin-polarised): from 24 s (bands at 96 k-points) to 35 s (bands at 94 k-points) on 16 vCPUs (Intel Xeon), summing to 93 s.", "Together these used 95 vCPU-minutes."]}}